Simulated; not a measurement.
{"material": "P4/mmm MnPt(110) on I4/mcm Co₂B(110)", "family": "joints between two conductors", "design": {"substrate": "Co2B", "film": "MnPt", "fit": 1}, "method": "One abrupt interface between two stoichiometric slabs in vacuum, at 0 K, with the film strained to the substrate. Indices are on the axes of each space group's standard setting. Each crystal was relaxed beforehand in r²SCAN+rVV10 in VASP. The learned potential PET-MAD ranked its faces and endings, and with D3 chose the arrangement, and but for magnetic metals and some other magnets set the film's thinning and inner displacements and each slab's far face, which DFT holds as they are. r²SCAN+rVV10 in our DFT code (PAW, 480 eV, dipole correction) relaxed up to 6 Å on each side of the interface, and the same atoms of each slab alone, for up to three pairs of endings. The values are those of the pair with the highest work of separation less the cost of its two cuts, which is the potential's less what the bare slabs gain in DFT.", "check_against_measurements": {"summary": "The works were compared with published values for 30 pairs. The 6 pairs of solid elements, whose values rest on estimated surface energies, were 0.27 J/m² off (root mean square), but the 24 of a metal on a carbide, nitride or boride, mostly measured as liquid drops and then raised by 28% (the median by which the solid metals' calculated surface energies exceed their liquids' measured surface tensions), were 1.3 J/m² too high on average, and their differences hardly beat predicting none (1.15 against 1.26 J/m²). The work functions of 41 faces, nearly all of elements, were 0.31 eV off, and 0.11 eV too low on average. Works between other compounds, and the distance, are unchecked. About a fifth of the library was added after this comparison: most of its magnets, ordered alloys and semimetals, every crystal of over 24 atoms, and those with Pr, Nd or a noble gas.", "properties": {"work of separation": {"bar": "missed, with an error in a change of 1.18 J/m², against a bar of 0.45 and 1.44 for predicting no change", "least_change_taken_as_resolved": "1.45 J/m²"}, "contact potential": {"bar": "missed, with an error in a change of 0.41 eV, against a bar of 0.30 and 0.82 for predicting no change", "least_change_taken_as_resolved": "0.45 eV"}}}, "warnings": ["r²SCAN often makes a magnetic metal's moments too large, as it may MnPt's.", "Only one relative direction of the two magnets' spins was tried.", "Nothing tests how far the two crystals would react in time, or whether this interface could be grown. Other faces, endings or oxygen contents can give very different values."], "substrate": {"formula": "Co2B", "space_group": "I4/mcm", "lattice_lengths_A": [4.914, 4.914, 4.244], "face": "(110)", "cells_in_the_ending": 1, "outer_planes_before_relaxing": "Co₂, Co at 1.2 Å, B₂ at 1.7 Å, Co at 2.3 Å", "on_the_relaxed_bare_face": "each element's outermost atom lies at a depth of 0.0 Å for Co and 1.6 Å for B", "bare_work_function_eV": 4.8}, "film": {"formula": "MnPt", "space_group": "P4/mmm", "lattice_lengths_A": [2.826, 2.826, 3.649], "face": "(110)", "cells_in_the_ending": 1, "outer_planes_before_relaxing": "MnPt, MnPt at 2.0 Å", "on_the_relaxed_bare_face": "each element's outermost atom lies at a depth of 0.0 Å for Mn and 0.2 Å for Pt", "note": "The lattice lengths are the unstrained crystal's, and the bare levels the strained film's.", "bare_work_function_eV": 4.53}, "fit": "2 cells of MnPt(110) on 2 of Co₂B(110), with [1-10] along [1-1-1], in 29.5 Å² and 72 atoms; the film is strained by +3.4% and −2.1% in the plane and −0.7% along its normal", "values": {"work_of_separation_J_per_m2": 4.12, "shortest_distance_across_A": 2.37, "contact_potential_eV": -0.27}, "standard_errors": {}, "definitions": {"work_of_separation_J_per_m2": "The energy to part the interface into two relaxed slabs, with the film still strained.", "shortest_distance_across_A": "The shortest distance between an atom of the substrate and one of the film.", "contact_potential_eV": "The film's work function less the substrate's, on the bare faces that join."}, "search": ["the learned potential PET-MAD, with D3's dispersion, relaxed 32 placings of 2 pairs of endings, and has a work of separation of 4.74 J/m² for this one", "Co₂B ends, before relaxing and in one cell of its face, in Co₂, Co at 1.2 Å, B₂ at 1.7 Å, Co at 2.3 Å", "MnPt ends, before relaxing and in one cell of its face, in MnPt, MnPt at 2.0 Å", "MnPt's (110) is (100) on the fcc-like axes that are often used for it", "the potential has no spin, and was given Ni in place of Co and V in place of Mn", "in the search, ferromagnetic Co₂B kept its bulk's structure throughout", "in the search, magnetic MnPt kept its bulk's structure throughout"], "other_endings": ["in the same DFT with Co₂B ending in Co, B₂ at 0.6 Å, Co at 1.1 Å, Co₂ at 2.3 Å, which ranks 0.80 J/m² behind: contact potential +0.09 eV and work of separation 3.39 J/m², with a bare work function of 4.44 eV for Co₂B and Pt–B nearest across (its joined cell's furthest atom, of B, moved 0.23 Å)"], "bonding": "shortest distance across 2.37 Å (Mn–Co, the film's atom first); contacts within 1.17 times their covalent radii and 0.7 Å of both atoms' shortest: Mn–Co 17.0 per nm² at 2.37–2.97 Å, Pt–Co 17.0 per nm² at 2.43–3.04 Å", "magnetism": ["bulk MnPt is antiferromagnetic, with 4.0 µB on Mn, which came lowest from 6 collinear starts in VASP's r²SCAN before it was relaxed, by 72 meV for each magnetic atom; longer and non-collinear orders weren't tried, and the real crystal's may differ", "in our DFT code's spheres, which differ from VASP's, its magnetic atoms nearest the interface have 3.8 µB on Mn, against 4.2 µB on Mn at the bare face; inside the slab they have 4.0 µB on Mn", "MnPt's cells are counted as magnetic ones, and its slab's moments needn't cancel", "with spins started as in the bulk, the joined cell has 43.4 µB, and its parts 43.7"], "moments_of_the_structures_atoms_bohr_magnetons": [1.53, -0.07, -0.07, 1.32, 1.4, 1.41, 1.45, -0.07, -0.07, 1.4, 1.42, 1.41, 1.33, -0.07, -0.07, 1.43, 1.26, 1.29, 1.35, -0.08, -0.07, 1.6, 1.7, 1.7, 1.53, -0.07, -0.07, 1.32, 1.4, 1.41, 1.45, -0.07, -0.07, 1.41, 1.42, 1.41, 1.41, -0.07, -0.07, 1.44, 1.38, 1.44, 1.44, -0.07, -0.08, 1.55, 1.64, 1.79, -0.03, -4.22, 4.02, -0.03, 0.01, -4.02, 4.02, -0.01, 0.02, -3.95, 3.77, 0.14, -0.03, -4.22, 4.02, -0.03, 0.01, -4.02, 4.01, -0.01, 0.04, -3.97, 3.8, 0.16], "structure": {"cell_A": [[4.071, 0.0, 0.0], [0.352, 7.243, 0.0], [0.0, 0.0, 38.4]], "symbols": "Co B B Co Co Co Co B B Co Co Co Co B B Co Co Co Co B B Co Co Co Co B B Co Co Co Co B B Co Co Co Co B B Co Co Co Co B B Co Co Co Pt Mn Mn Pt Pt Mn Mn Pt Pt Mn Mn Pt Pt Mn Mn Pt Pt Mn Mn Pt Pt Mn Mn Pt", "substrate_atoms": 48, "positions_from_the_learned_potential_A": [[3.69, 2.72, 6.89], [1.66, 2.72, 7.46], [0.55, 0.91, 7.46], [2.59, 0.91, 8.02], [2.7, 3.33, 9.19], [0.62, 2.11, 9.19], [2.59, 0.91, 10.36], [0.55, 0.91, 10.93], [1.66, 2.72, 10.93], [3.69, 2.72, 11.5], [1.59, 1.52, 12.67], [3.59, 0.3, 12.67], [3.69, 2.72, 13.84], [1.66, 2.72, 14.4], [0.55, 0.91, 14.4], [2.59, 0.91, 14.97], [2.7, 3.33, 16.14], [0.62, 2.11, 16.14], [2.59, 0.91, 17.31], [0.55, 0.91, 17.88], [1.66, 2.72, 17.88], [3.69, 2.72, 18.45], [1.59, 1.52, 19.62], [3.59, 0.3, 19.62], [1.83, 6.34, 6.89], [3.87, 6.34, 7.46], [2.76, 4.53, 7.46], [0.73, 4.53, 8.02], [0.84, 6.95, 9.19], [2.83, 5.73, 9.19], [0.73, 4.53, 10.36], [2.76, 4.53, 10.93], [3.87, 6.34, 10.93], [1.83, 6.34, 11.5], [3.8, 5.14, 12.67], [1.73, 3.92, 12.67], [1.83, 6.34, 13.84], [3.87, 6.34, 14.4], [2.76, 4.53, 14.4], [0.73, 4.53, 14.97], [0.84, 6.95, 16.14], [2.83, 5.73, 16.14], [0.73, 4.53, 17.31], [2.76, 4.53, 17.88], [3.87, 6.34, 17.88], [1.83, 6.34, 18.45], [3.8, 5.14, 19.62], [1.73, 3.92, 19.62], [2.69, 2.66, 31.51], [0.56, 0.85, 31.51], [2.6, 0.85, 29.53], [0.65, 2.66, 29.53], [2.69, 2.66, 27.54], [0.56, 0.85, 27.54], [2.6, 0.85, 25.56], [0.65, 2.66, 25.56], [2.69, 2.66, 23.57], [0.56, 0.85, 23.57], [2.6, 0.85, 21.59], [0.65, 2.66, 21.59], [2.86, 6.28, 31.51], [0.74, 4.47, 31.51], [2.77, 4.47, 29.53], [0.83, 6.28, 29.53], [2.86, 6.28, 27.54], [0.74, 4.47, 27.54], [2.77, 4.47, 25.56], [0.83, 6.28, 25.56], [2.86, 6.28, 23.57], [0.74, 4.47, 23.57], [2.77, 4.47, 21.59], [0.83, 6.28, 21.59]], "relaxed_positions_A": [[3.69, 2.72, 6.89], [1.66, 2.72, 7.46], [0.55, 0.91, 7.46], [2.59, 0.91, 8.02], [2.7, 3.33, 9.19], [0.62, 2.11, 9.19], [2.59, 0.91, 10.36], [0.55, 0.91, 10.93], [1.66, 2.72, 10.93], [3.69, 2.72, 11.5], [1.59, 1.52, 12.67], [3.59, 0.3, 12.67], [3.69, 2.72, 13.84], [1.66, 2.72, 14.4], [0.55, 0.91, 14.4], [2.59, 0.91, 14.96], [2.69, 3.34, 16.14], [0.64, 2.12, 16.13], [2.66, 0.92, 17.29], [0.64, 0.98, 17.83], [1.68, 2.73, 17.84], [3.71, 2.74, 18.67], [1.8, 1.54, 19.53], [3.79, 0.38, 19.57], [1.83, 6.34, 6.89], [3.87, 6.34, 7.46], [2.76, 4.53, 7.46], [0.73, 4.53, 8.02], [0.84, 6.95, 9.19], [2.83, 5.73, 9.19], [0.73, 4.53, 10.36], [2.76, 4.53, 10.93], [3.87, 6.34, 10.93], [1.83, 6.34, 11.5], [3.8, 5.14, 12.67], [1.73, 3.92, 12.67], [1.83, 6.34, 13.84], [3.87, 6.34, 14.4], [2.76, 4.53, 14.4], [0.72, 4.53, 14.97], [0.84, 6.96, 16.15], [2.84, 5.74, 16.16], [0.68, 4.54, 17.31], [2.69, 4.45, 17.87], [3.88, 6.38, 17.87], [1.84, 6.35, 18.54], [3.65, 5.2, 19.54], [1.54, 3.95, 19.59], [2.73, 1.87, 31.52], [0.61, 0.06, 31.52], [2.64, 0.06, 29.53], [0.7, 1.87, 29.53], [2.73, 1.87, 27.55], [0.61, 0.06, 27.55], [2.63, 0.06, 25.55], [0.67, 1.88, 25.56], [2.68, 1.87, 23.58], [0.58, 0.06, 23.56], [2.55, 0.0, 21.56], [0.6, 1.83, 21.62], [2.91, 5.5, 31.52], [0.78, 3.68, 31.52], [2.82, 3.68, 29.53], [0.87, 5.5, 29.53], [2.91, 5.5, 27.55], [0.78, 3.68, 27.55], [2.81, 3.68, 25.55], [0.87, 5.49, 25.56], [2.92, 5.5, 23.58], [0.79, 3.7, 23.51], [2.92, 3.67, 21.53], [0.94, 5.52, 21.58]], "largest_force_eV_per_A": 0.14}, "run_times": ["structure search with the learned potential PET-MAD and D3 (72 atoms): 77 s on 16 vCPUs (AMD EPYC).", "r²SCAN+rVV10 relaxation of a slab in our DFT code, 6 runs (24 to 72 atoms): 106 to 3,127 s each on 16 vCPUs (AMD EPYC, Intel Xeon).", "r²SCAN+rVV10 single point of a slab in our DFT code, 5 runs (24 to 72 atoms): 80 to 1,161 s each on 16 vCPUs (Intel Xeon)."]}